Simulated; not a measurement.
{"material": "amorphous Ba₀.₈La₀.₂O₁.₁ on Si", "family": "amorphous insulators on silicon, germanium and other cubic channels", "design": {"channel": "Si", "host": "Ba", "guest": "La", "share": 0.2, "nitrogen": 0}, "what": "one periodic stack of amorphous Ba₀.₈La₀.₂O₁.₁ and Si(001), with two interfaces", "formula": "Ba40La10O71Si88", "method": "A stack is periodic, with two abrupt interfaces on Si(001), and has no native oxide, interlayer, hydrogen or fixed charge. The insulator has just enough extra anions to take the electrons of the faces' cut bonds. The insulator was melted and quenched between the faces by the learned potential PET-MAD, with every mass set to 25 u, under restraints that keep the channel whole, its back bonds free of anions, the anions apart and the film unpolarised. Then r²SCAN relaxed it for up to about eight steps at one k-point, with the channel's inner planes held, and lined up the two sides by the potentials at their atoms. The insulator's edges are medians over 6 cells of the glass alone, which PET-MAD quenched and r²SCAN relaxed. They are from PBE0 with 1/ε∞ of exact exchange, in one snapshot of PET-MAD's zero-point and 300 K vibrations. The channel's edges are HSE06's at r²SCAN's lattice, with the valence edge raised as spin–orbit coupling raises r²SCAN's. The code is our DFT code, but for the channel's lattice and spin–orbit shift and the glass's ε∞, which are VASP's.", "check_against_measurements": {"summary": "This method failed its check, against internal photoemission from one group on 12 channels and photoemission from seven groups on silicon. Between channels, a change in the insulator's conduction edge over the channel's valence edge was 0.68 eV off (root mean square), where 0.5 was allowed and predicting no change gives 0.70. A change of insulator was 0.69 eV off for electrons, against 0.64, and 0.87 for holes, against 0.92. Without silica, both were about twice as far off as predicting no change. Against internal photoemission, the conduction edges of insulators other than silica lay 0.5 eV too low on silicon, on average, and 0.5 eV too high on germanium. Barriers for holes were 0.7 eV too high on average, and Al₂O₃'s and HfO₂'s on silicon 0.9 to 2.3 eV too high. Nine of the alloy channels weren't compared, SiGe among them. The channel's gap, which the barrier for electrons subtracts, is unchecked, as are the density, the permittivity and the bonds.", "properties": {}}, "caveats": ["The potential feels no long-range field, and it sets where the ions near the interface end up, and so the interface's dipole. Melting eight pairs again in r²SCAN moved their mean barriers by up to 0.7 eV, and the standard errors leave that out.", "A stack has a gap if r²SCAN gives it over 0.3 eV at its one k-point. The others are averaged in, and the mean is unsound if they are the majority.", "By our own rule, a cell is partly crystallised if its cations' strongest Bragg peak is over half a perfect crystal's. Glassy ones have 0.15 to 0.4 of it, and some lie between.", "The hybrid's gaps of these glasses can miss those of real films by about 2 eV either way. Silica's is 9.9 eV against a measured 8.9 (Afanas'ev and Stesmans, 2000)."], "this_stack": {"electron_barrier_ev": 0.912, "hole_barrier_ev": 2.176, "r2scan_gap_at_one_k_point_ev": 1.14}, "mean_of_all_stacks": {"electron_barrier_ev": 1.065, "hole_barrier_ev": 2.023, "percent_with_a_gap": 60.0}, "partly_crystallised": false, "strongest_bragg_peak_of_the_cations": 0.444, "mean_atom_of_the_channel_faces": {"bonds_to_insulator_anions": 2.0, "bonds_to_insulator_cations": 0.0, "bonds_along_the_face": 0.0, "share_with_under_four_bonds": 0.0}, "largest_force_left_ev_angstrom": 0.131, "quench_ps": 13.8, "structure_from_learned_potential": {"lattice_angstrom": [[10.88, 0.0, 0.0], [0.0, 10.88, 0.0], [0.0, 0.0, 38.629]], "sites_fractional": [["Si", 0.9875, 0.9745, 0.3533], ["Si", 0.2678, 0.2732, 0.3513], ["Si", 0.0265, 0.5229, 0.3547], ["Si", 0.234, 0.7323, 0.3551], ["Si", 0.5263, 0.0227, 0.3534], ["Si", 0.7279, 0.2387, 0.348], ["Si", 0.4794, 0.4781, 0.3542], ["Si", 0.7692, 0.7717, 0.3508], ["Si", 0.1272, 0.3814, 0.3171], ["Si", 0.3758, 0.1244, 0.3186], ["Si", 0.128, 0.8701, 0.3178], ["Si", 0.3748, 0.625, 0.3193], ["Si", 0.6178, 0.3785, 0.3151], ["Si", 0.8818, 0.1258, 0.3185], ["Si", 0.6244, 0.8772, 0.3172], ["Si", 0.8785, 0.6238, 0.3184], ["Si", 0.0023, 0.2525, 0.2825], ["Si", 0.2502, 0.9998, 0.2829], ["Si", 0.0004, 0.7495, 0.2818], ["Si", 0.2527, 0.5035, 0.2817], ["Si", 0.4967, 0.248, 0.2811], ["Si", 0.7527, 0.0022, 0.2821], ["Si", 0.4989, 0.7493, 0.2829], ["Si", 0.751, 0.502, 0.2822], ["Si", 0.125, 0.125, 0.2464], ["Si", 0.375, 0.375, 0.2464], ["Si", 0.125, 0.625, 0.2464], ["Si", 0.375, 0.875, 0.2464], ["Si", 0.625, 0.125, 0.2464], ["Si", 0.875, 0.375, 0.2464], ["Si", 0.625, 0.625, 0.2464], ["Si", 0.875, 0.875, 0.2464], ["Si", 0.0, 0.0, 0.2112], ["Si", 0.25, 0.25, 0.2112], ["Si", 0.0, 0.5, 0.2112], ["Si", 0.25, 0.75, 0.2112], ["Si", 0.5, 0.0, 0.2112], ["Si", 0.75, 0.25, 0.2112], ["Si", 0.5, 0.5, 0.2112], ["Si", 0.75, 0.75, 0.2112], ["Si", 0.125, 0.375, 0.176], ["Si", 0.375, 0.125, 0.176], ["Si", 0.125, 0.875, 0.176], ["Si", 0.375, 0.625, 0.176], ["Si", 0.625, 0.375, 0.176], ["Si", 0.875, 0.125, 0.176], ["Si", 0.625, 0.875, 0.176], ["Si", 0.875, 0.625, 0.176], ["Si", 0.0, 0.25, 0.1408], ["Si", 0.25, 0.0, 0.1408], ["Si", 0.0, 0.75, 0.1408], ["Si", 0.25, 0.5, 0.1408], ["Si", 0.5, 0.25, 0.1408], ["Si", 0.75, 0.0, 0.1408], ["Si", 0.5, 0.75, 0.1408], ["Si", 0.75, 0.5, 0.1408], ["Si", 0.125, 0.125, 0.1056], ["Si", 0.375, 0.375, 0.1056], ["Si", 0.125, 0.625, 0.1056], ["Si", 0.375, 0.875, 0.1056], ["Si", 0.625, 0.125, 0.1056], ["Si", 0.875, 0.375, 0.1056], ["Si", 0.625, 0.625, 0.1056], ["Si", 0.875, 0.875, 0.1056], ["Si", 0.9999, 0.0018, 0.069], ["Si", 0.2484, 0.2479, 0.0701], ["Si", 0.0005, 0.5004, 0.0702], ["Si", 0.2479, 0.7484, 0.0697], ["Si", 0.4985, 0.0042, 0.0701], ["Si", 0.7479, 0.2494, 0.0685], ["Si", 0.5027, 0.499, 0.0698], ["Si", 0.7472, 0.7508, 0.0707], ["Si", 0.1234, 0.372, 0.0348], ["Si", 0.3705, 0.1243, 0.0335], ["Si", 0.1217, 0.8719, 0.0335], ["Si", 0.3746, 0.6209, 0.035], ["Si", 0.6209, 0.3738, 0.0317], ["Si", 0.8746, 0.1252, 0.032], ["Si", 0.6246, 0.8787, 0.0356], ["Si", 0.8702, 0.6239, 0.0359], ["Si", 0.9831, 0.2711, 0.9975], ["Si", 0.2679, 0.9739, 0.9988], ["Si", 0.9734, 0.7639, 0.0003], ["Si", 0.2658, 0.4778, 0.0005], ["Si", 0.4714, 0.2678, 0.9968], ["Si", 0.7653, 0.9792, 0.9978], ["Si", 0.484, 0.7666, 0.0021], ["Si", 0.768, 0.4862, 0.9981], ["Ba", 0.6268, 0.9487, 0.5046], ["Ba", 0.2535, 0.3771, 0.4369], ["Ba", 0.2745, 0.2574, 0.7475], ["O", 0.3695, 0.3758, 0.9864], ["O", 0.7189, 0.0115, 0.959], ["Ba", 0.251, 0.9704, 0.6896], ["Ba", 0.1203, 0.507, 0.6752], ["O", 0.7258, 0.935, 0.7263], ["Ba", 0.7424, 0.4305, 0.6881], ["O", 0.0345, 0.1915, 0.787], ["O", 0.399, 0.9061, 0.4756], ["O", 0.6375, 0.7264, 0.6432], ["O", 0.1434, 0.4097, 0.8816], ["O", 0.9354, 0.6061, 0.7097], ["Ba", 0.4414, 0.562, 0.7736], ["O", 0.5398, 0.7083, 0.5528], ["O", 0.8756, 0.3797, 0.9903], ["O", 0.7254, 0.727, 0.3891], ["O", 0.4259, 0.2276, 0.5623], ["O", 0.8719, 0.8785, 0.361], ["O", 0.2315, 0.0131, 0.9599], ["Ba", 0.77, 0.6943, 0.7586], ["O", 0.2337, 0.3101, 0.6199], ["O", 0.4179, 0.0727, 0.8788], ["O", 0.2136, 0.5343, 0.9651], ["O", 0.0341, 0.0067, 0.392], ["O", 0.3594, 0.4627, 0.7134], ["O", 0.362, 0.825, 0.6483], ["O", 0.5803, 0.3395, 0.6415], ["La", 0.8838, 0.0605, 0.7542], ["O", 0.9722, 0.4692, 0.3907], ["Ba", 0.2742, 0.0166, 0.4185], ["Ba", 0.2765, 0.3321, 0.8344], ["La", 0.756, 0.5079, 0.4069], ["Ba", 0.9305, 0.9956, 0.5887], ["O", 0.0972, 0.2399, 0.4665], ["Ba", 0.6369, 0.0899, 0.6799], ["Ba", 0.7993, 0.5954, 0.6047], ["O", 0.7876, 0.043, 0.8111], ["Ba", 0.9842, 0.4061, 0.7633], ["O", 0.9503, 0.4083, 0.6346], ["Ba", 0.175, 0.011, 0.8137], ["O", 0.3608, 0.7798, 0.7274], ["O", 0.099, 0.1847, 0.5593], ["La", 0.0564, 0.3893, 0.5796], ["Ba", 0.1503, 0.7249, 0.7525], ["O", 0.1137, 0.3003, 0.7006], ["Ba", 0.6992, 0.5044, 0.8495], ["O", 0.7025, 0.7588, 0.4697], ["O", 0.7467, 0.0938, 0.5489], ["O", 0.6297, 0.1314, 0.3604], ["Ba", 0.7637, 0.8325, 0.843], ["O", 0.4026, 0.1513, 0.6979], ["O", 0.3794, 0.0944, 0.7923], ["Ba", 0.9735, 0.2257, 0.4115], ["Ba", 0.8533, 0.8811, 0.4333], ["Ba", 0.562, 0.1739, 0.836], ["O", 0.377, 0.8695, 0.9915], ["Ba", 0.5072, 0.7684, 0.4214], ["O", 0.941, 0.7643, 0.6158], ["Ba", 0.4922, 0.9816, 0.9345], ["O", 0.5394, 0.5229, 0.3904], ["O", 0.8652, 0.8672, 0.9895], ["O", 0.7615, 0.3034, 0.3847], ["O", 0.2914, 0.7912, 0.3893], ["O", 0.8327, 0.2153, 0.71], ["Ba", 0.4084, 0.8369, 0.8514], ["Ba", 0.3908, 0.5906, 0.9261], ["Ba", 0.8559, 0.8053, 0.6783], ["O", 0.2675, 0.7315, 0.8936], ["O", 0.0348, 0.9253, 0.7351], ["Ba", 0.013, 0.4963, 0.9331], ["O", 0.7704, 0.0723, 0.4591], ["Ba", 0.102, 0.8661, 0.9168], ["O", 0.5168, 0.212, 0.9605], ["O", 0.6184, 0.8003, 0.894], ["O", 0.0002, 0.7114, 0.9622], ["Ba", 0.5095, 0.9264, 0.7606], ["O", 0.109, 0.046, 0.6371], ["O", 0.1893, 0.4727, 0.7898], ["O", 0.4921, 0.9839, 0.3925], ["O", 0.7388, 0.2975, 0.8763], ["O", 0.805, 0.1141, 0.6309], ["O", 0.7367, 0.4228, 0.4572], ["La", 0.3836, 0.336, 0.6664], ["La", 0.2715, 0.1145, 0.5967], ["Ba", 0.602, 0.2046, 0.432], ["O", 0.5169, 0.0485, 0.6167], ["Ba", 0.2145, 0.195, 0.9174], ["O", 0.3433, 0.5557, 0.6426], ["Ba", 0.2879, 0.1412, 0.5081], ["O", 0.8715, 0.56, 0.8067], ["O", 0.7402, 0.5296, 0.9583], ["Ba", 0.927, 0.193, 0.8481], ["La", 0.4598, 0.662, 0.6837], ["O", 0.8677, 0.4438, 0.5497], ["O", 0.54, 0.7258, 0.965], ["La", 0.6304, 0.1934, 0.5914], ["O", 0.0219, 0.243, 0.958], ["Ba", 0.8872, 0.2344, 0.5071], ["Ba", 0.7067, 0.5726, 0.5095], ["La", 0.7524, 0.7403, 0.9366], ["Ba", 0.1795, 0.7431, 0.6097], ["O", 0.4954, 0.4094, 0.8244], ["Ba", 0.0895, 0.6134, 0.8439], ["O", 0.2135, 0.7826, 0.8111], ["O", 0.3881, 0.2191, 0.4552], ["La", 0.9812, 0.206, 0.662], ["O", 0.8831, 0.6968, 0.8923], ["O", 0.1301, 0.6268, 0.3657], ["O", 0.3042, 0.903, 0.5707], ["O", 0.0906, 0.0605, 0.8759], ["O", 0.3733, 0.3742, 0.3654], ["O", 0.6195, 0.5822, 0.7237], ["Ba", 0.738, 0.2507, 0.939], ["O", 0.5844, 0.7556, 0.8039], ["Ba", 0.3921, 0.464, 0.5843], ["Ba", 0.3375, 0.7586, 0.5225], ["La", 0.506, 0.8414, 0.6062], ["O", 0.2034, 0.2257, 0.3865], ["O", 0.1873, 0.5508, 0.5681]]}, "structure_after_r2scan": {"lattice_angstrom": [[10.88, 0.0, 0.0], [0.0, 10.88, 0.0], [0.0, 0.0, 38.629]], "sites_fractional": [["Si", 0.9875, 0.9742, 0.3527], ["Si", 0.2702, 0.2728, 0.3511], ["Si", 0.0266, 0.5226, 0.3545], ["Si", 0.2343, 0.7309, 0.3553], ["Si", 0.5276, 0.0224, 0.3526], ["Si", 0.7291, 0.2373, 0.3478], ["Si", 0.4811, 0.4777, 0.3542], ["Si", 0.7711, 0.7705, 0.3506], ["Si", 0.128, 0.3807, 0.3173], ["Si", 0.377, 0.1242, 0.3183], ["Si", 0.1292, 0.8701, 0.3179], ["Si", 0.3762, 0.6247, 0.3196], ["Si", 0.6193, 0.3778, 0.3153], ["Si", 0.8825, 0.1257, 0.3183], ["Si", 0.6259, 0.876, 0.317], ["Si", 0.8794, 0.6232, 0.3181], ["Si", 0.0028, 0.2526, 0.2823], ["Si", 0.2505, 0.9997, 0.2826], ["Si", 0.0012, 0.7499, 0.2817], ["Si", 0.2531, 0.5036, 0.2818], ["Si", 0.4974, 0.2484, 0.281], ["Si", 0.7531, 0.0021, 0.282], ["Si", 0.4992, 0.7491, 0.2827], ["Si", 0.7513, 0.5017, 0.282], ["Si", 0.125, 0.125, 0.2464], ["Si", 0.375, 0.375, 0.2464], ["Si", 0.125, 0.625, 0.2464], ["Si", 0.375, 0.875, 0.2464], ["Si", 0.625, 0.125, 0.2464], ["Si", 0.875, 0.375, 0.2464], ["Si", 0.625, 0.625, 0.2464], ["Si", 0.875, 0.875, 0.2464], ["Si", 0.0, 0.0, 0.2112], ["Si", 0.25, 0.25, 0.2112], ["Si", 0.0, 0.5, 0.2112], ["Si", 0.25, 0.75, 0.2112], ["Si", 0.5, 0.0, 0.2112], ["Si", 0.75, 0.25, 0.2112], ["Si", 0.5, 0.5, 0.2112], ["Si", 0.75, 0.75, 0.2112], ["Si", 0.125, 0.375, 0.176], ["Si", 0.375, 0.125, 0.176], ["Si", 0.125, 0.875, 0.176], ["Si", 0.375, 0.625, 0.176], ["Si", 0.625, 0.375, 0.176], ["Si", 0.875, 0.125, 0.176], ["Si", 0.625, 0.875, 0.176], ["Si", 0.875, 0.625, 0.176], ["Si", 0.0, 0.25, 0.1408], ["Si", 0.25, 0.0, 0.1408], ["Si", 0.0, 0.75, 0.1408], ["Si", 0.25, 0.5, 0.1408], ["Si", 0.5, 0.25, 0.1408], ["Si", 0.75, 0.0, 0.1408], ["Si", 0.5, 0.75, 0.1408], ["Si", 0.75, 0.5, 0.1408], ["Si", 0.125, 0.125, 0.1056], ["Si", 0.375, 0.375, 0.1056], ["Si", 0.125, 0.625, 0.1056], ["Si", 0.375, 0.875, 0.1056], ["Si", 0.625, 0.125, 0.1056], ["Si", 0.875, 0.375, 0.1056], ["Si", 0.625, 0.625, 0.1056], ["Si", 0.875, 0.875, 0.1056], ["Si", 0.9996, 0.0015, 0.0692], ["Si", 0.2491, 0.2475, 0.0705], ["Si", 0.9999, 0.5006, 0.0706], ["Si", 0.2479, 0.7489, 0.0699], ["Si", 0.499, 0.0029, 0.0701], ["Si", 0.7474, 0.2501, 0.0686], ["Si", 0.5021, 0.4992, 0.0699], ["Si", 0.7472, 0.751, 0.0709], ["Si", 0.1227, 0.3717, 0.036], ["Si", 0.3715, 0.1244, 0.034], ["Si", 0.1215, 0.8724, 0.0337], ["Si", 0.374, 0.6212, 0.0354], ["Si", 0.6199, 0.3741, 0.032], ["Si", 0.8733, 0.1249, 0.0325], ["Si", 0.6225, 0.8753, 0.0355], ["Si", 0.8713, 0.625, 0.0362], ["Si", 0.9822, 0.2723, 0.9987], ["Si", 0.2686, 0.9754, 0.9995], ["Si", 0.9727, 0.7655, 0.0004], ["Si", 0.2638, 0.4777, 0.0018], ["Si", 0.4702, 0.2678, 0.9969], ["Si", 0.7624, 0.9785, 0.9987], ["Si", 0.4818, 0.7639, 0.001], ["Si", 0.7674, 0.4872, 0.9993], ["Ba", 0.6394, 0.9415, 0.5036], ["Ba", 0.261, 0.3756, 0.4361], ["Ba", 0.2959, 0.2532, 0.745], ["O", 0.3663, 0.375, 0.9873], ["O", 0.7139, 0.011, 0.9601], ["Ba", 0.2624, 0.9628, 0.688], ["Ba", 0.1338, 0.5034, 0.6758], ["O", 0.7372, 0.9314, 0.725], ["Ba", 0.7572, 0.4276, 0.6876], ["O", 0.0448, 0.1872, 0.7884], ["O", 0.405, 0.9059, 0.475], ["O", 0.6455, 0.7105, 0.642], ["O", 0.1695, 0.4266, 0.8855], ["O", 0.9484, 0.596, 0.7116], ["Ba", 0.458, 0.558, 0.7717], ["O", 0.5398, 0.6826, 0.5523], ["O", 0.8751, 0.3808, 0.9918], ["O", 0.7284, 0.7244, 0.389], ["O", 0.4441, 0.2185, 0.5616], ["O", 0.8731, 0.8773, 0.3612], ["O", 0.2328, 0.0169, 0.9607], ["Ba", 0.7849, 0.6902, 0.7574], ["O", 0.2463, 0.3023, 0.6177], ["O", 0.4035, 0.0589, 0.8752], ["O", 0.2077, 0.5347, 0.9669], ["O", 0.0354, 0.0065, 0.3914], ["O", 0.3776, 0.4536, 0.7109], ["O", 0.377, 0.8182, 0.6481], ["O", 0.5988, 0.329, 0.6396], ["La", 0.8933, 0.0561, 0.7519], ["O", 0.9718, 0.4696, 0.3907], ["Ba", 0.2752, 0.0143, 0.4177], ["Ba", 0.2753, 0.3473, 0.8334], ["La", 0.7578, 0.5056, 0.4073], ["Ba", 0.9517, 0.9874, 0.5882], ["O", 0.1083, 0.2306, 0.4659], ["Ba", 0.6484, 0.0846, 0.6776], ["Ba", 0.8205, 0.5785, 0.6049], ["O", 0.7849, 0.0367, 0.8085], ["Ba", 0.9973, 0.4032, 0.7628], ["O", 0.9705, 0.4052, 0.6338], ["Ba", 0.1954, 0.0266, 0.8193], ["O", 0.3719, 0.7699, 0.7282], ["O", 0.1153, 0.1744, 0.5581], ["La", 0.0808, 0.3796, 0.5781], ["Ba", 0.1581, 0.7265, 0.7541], ["O", 0.12, 0.3, 0.7019], ["Ba", 0.7057, 0.5015, 0.8499], ["O", 0.7164, 0.7489, 0.4702], ["O", 0.7666, 0.0771, 0.5483], ["O", 0.6312, 0.1304, 0.3607], ["Ba", 0.7652, 0.828, 0.8419], ["O", 0.4125, 0.1475, 0.6953], ["O", 0.3979, 0.0949, 0.7897], ["Ba", 0.9778, 0.2253, 0.4112], ["Ba", 0.8655, 0.8715, 0.433], ["Ba", 0.5586, 0.1711, 0.8354], ["O", 0.3771, 0.8707, 0.9918], ["Ba", 0.5091, 0.7667, 0.4196], ["O", 0.9648, 0.7519, 0.6164], ["Ba", 0.4871, 0.98, 0.9333], ["O", 0.5398, 0.5235, 0.3907], ["O", 0.8638, 0.8682, 0.9904], ["O", 0.7645, 0.3018, 0.3844], ["O", 0.29, 0.7864, 0.3905], ["O", 0.8425, 0.2101, 0.7095], ["Ba", 0.4123, 0.8272, 0.8511], ["Ba", 0.3746, 0.5742, 0.9243], ["Ba", 0.8836, 0.8069, 0.6783], ["O", 0.2665, 0.7318, 0.8938], ["O", 0.0322, 0.9169, 0.7269], ["Ba", 0.0091, 0.5013, 0.9335], ["O", 0.779, 0.0604, 0.4595], ["Ba", 0.1055, 0.8729, 0.918], ["O", 0.514, 0.2134, 0.9601], ["O", 0.6227, 0.815, 0.8934], ["O", 0.9999, 0.7156, 0.9619], ["Ba", 0.5256, 0.9219, 0.7597], ["O", 0.125, 0.0433, 0.6364], ["O", 0.1954, 0.4908, 0.7894], ["O", 0.4914, 0.9815, 0.3915], ["O", 0.7415, 0.2948, 0.8776], ["O", 0.8234, 0.1057, 0.6302], ["O", 0.7423, 0.4134, 0.4573], ["La", 0.3994, 0.332, 0.6625], ["La", 0.29, 0.1048, 0.5954], ["Ba", 0.6114, 0.1982, 0.4322], ["O", 0.5338, 0.0351, 0.6146], ["Ba", 0.2109, 0.2037, 0.919], ["O", 0.3587, 0.5495, 0.6397], ["Ba", 0.2994, 0.1345, 0.5063], ["O", 0.8777, 0.5589, 0.8072], ["O", 0.7394, 0.5309, 0.9597], ["Ba", 0.9177, 0.1815, 0.8465], ["La", 0.4721, 0.6539, 0.6826], ["O", 0.8805, 0.4325, 0.5503], ["O", 0.5328, 0.7231, 0.9634], ["La", 0.6479, 0.1812, 0.5898], ["O", 0.0207, 0.2453, 0.9591], ["Ba", 0.9027, 0.2236, 0.5072], ["Ba", 0.7203, 0.5613, 0.5091], ["La", 0.7482, 0.742, 0.9362], ["Ba", 0.1996, 0.7269, 0.6081], ["O", 0.4983, 0.4077, 0.8253], ["Ba", 0.0867, 0.6232, 0.8451], ["O", 0.194, 0.7995, 0.8132], ["O", 0.3989, 0.2232, 0.4549], ["La", 0.9963, 0.2021, 0.661], ["O", 0.8754, 0.6863, 0.8922], ["O", 0.1294, 0.6265, 0.3659], ["O", 0.3161, 0.8917, 0.5697], ["O", 0.0822, 0.069, 0.8791], ["O", 0.3749, 0.3741, 0.3654], ["O", 0.6335, 0.5763, 0.7238], ["Ba", 0.7395, 0.2481, 0.9405], ["O", 0.589, 0.7481, 0.8038], ["Ba", 0.4188, 0.4604, 0.5808], ["Ba", 0.3457, 0.7499, 0.521], ["La", 0.5196, 0.8255, 0.605], ["O", 0.2072, 0.2249, 0.3866], ["O", 0.2119, 0.5415, 0.5632]]}, "definitions": "The barrier for holes is the channel's valence edge less the insulator's, and that for electrons is the insulator's conduction edge less the channel's. By our own rule, the glass's valence edge passes over one filled level for every 20 anions, which in oxides usually puts it 0.2 to 0.7 eV under the highest, and with nitrogen can put it further. Its conduction edge passes over up to as many empty levels that are spread over fewer than ten atoms.", "run_times": ["r²SCAN and HSE06 on the channel's crystal in our DFT code (8 atoms): 26 s on 16 vCPUs (Intel Xeon).", "melt, quench and vibrations of the glass with PET-MAD, 6 runs (84 atoms): 1,101 to 1,841 s each on 4 vCPUs (AMD EPYC).", "r²SCAN relaxation of the glass in our DFT code, 6 runs (84 atoms): 346 to 811 s each on 16 vCPUs (AMD EPYC, Intel Xeon).", "levels of the glass in our DFT code, once with HSE06 and twice with dielectric-dependent PBE0, 6 runs (84 atoms): 245 to 793 s each on 16 vCPUs (AMD EPYC, Intel Xeon).", "melt and quench of the insulator on the channel with PET-MAD, 10 runs (209 atoms): 511 to 1,173 s each on 16 vCPUs (AMD EPYC, Intel Xeon).", "r²SCAN relaxation of the stack in our DFT code, 10 runs (209 atoms): 166 to 552 s each on 16 vCPUs (AMD EPYC, Intel Xeon)."]}